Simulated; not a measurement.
{"formula": "Rb2ZnCl4", "space_group": "Pnma", "property": "lattice thermal conductivity", "of": {"temperature_K": 300}, "method": {"name": "the phonons' Boltzmann equation by relaxation times, with three-phonon and isotope scattering, and wave-like tunnelling between branches, on forces from r²SCAN+rVV10", "program": "The DFT code and phono3py 4.13, with our own scripts for the force constants", "known_error": "In our tests near 300 K, some in PBEsol, crystals that were too anharmonic for this method or had imaginary modes came out at 0.3 to 4 times the measured value."}, "notes": ["The crystal is taken as perfectly ordered, and any mixing of its elements on one kind of site, as in a solid solution, would usually lower the conductivity, and greatly if their masses differ widely.", "An element's sites are numbered in the order in which the structure lists them.", "Wavevectors q are in the reciprocal axes of the conventional cell.", "The remaining notes are on the crystal's structure and ground state.", "The gap of a halide in r²SCAN+rVV10 is typically 25 to 35% too narrow, by our tests."], "caution": "Some of these results are doubtful; see the notes after them.", "structure": {"cell": {"a": 9.23, "b": 7.092, "c": 12.513}, "sites": [["Rb", "4c", 0.0201, 0.25, 0.1743], ["Rb", "4c", 0.3726, 0.25, 0.9128], ["Zn", "4c", 0.2737, 0.25, 0.5763], ["Cl", "4c", 0.0161, 0.25, 0.9088], ["Cl", "4c", 0.1853, 0.25, 0.4074], ["Cl", "8d", 0.1757, 0.506, 0.6541]], "relaxed_in": "r²SCAN+rVV10", "starting_structure": "a calculated one from the Materials Project"}, "values": {"conductivity_W_per_m_K": null}, "ground_state": {"method": "r²SCAN+rVV10", "program": "dft", "energy_above_hull_meV_per_atom": 0, "magnetic_order": "none"}, "notes_on_the_results": {"notes": ["The conductivity isn't settled, since the fitted force constants give imaginary phonons, among them one of 8i cm⁻¹ at q = (1/3, 0, 0) (in the Brillouin zone of Pnma), with 88% of its kinetic energy on Cl (48% on Cl3 and 27% on Cl2), which may be the fit's error or a real instability.", "With the imaginary modes simply left out, phono3py gives 0.24 W/(m K) at 300 K, as a mean over directions, with principal values from 0.23 to 0.26. That is by relaxation times and tunnelling, and without four-phonon scattering. It may be far off, and counts as no value. In our test in DFT, five real crystals with modes of up to 110i cm⁻¹ came out at 0.3 to 1.9 times their measured conductivities.", "Its harmonic spectrum, by frozen waves, leaves it unsettled whether any mode is imaginary. The lowest came out at 9i cm⁻¹ at q = (1/3, 0, 0)."]}, "run_times": {"this_property": ["Drawing of randomly displaced supercells: 2 s on 4 vCPUs (AMD EPYC).", "r²SCAN+rVV10 single point, 54 runs: from 9 s (84 atoms, 2 k-points) to 29 s (140 atoms, 2 k-points) on 16 vCPUs (AMD EPYC), summing to 16 min.", "r²SCAN DFPT permittivity and Born charges with their ground state (28 atoms, 12 k-points, further k-points of its own for the field's response): 52 s on 16 vCPUs (AMD EPYC).", "phono3py, harmonic phonons, after a fit of force constants to given forces (28 atoms, 175 q-points): 2.2 min on 16 vCPUs (AMD EPYC).", "phono3py, phonon Boltzmann transport by relaxation times with three-phonon scattering, after a fit of force constants to given forces (28 atoms, 175 q-points): 5.9 min on 16 vCPUs (Intel Xeon).", "Together these used 6.7 vCPU-hours."]}}